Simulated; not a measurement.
{"formula": "Ti2NbNi2", "space_group": "P4/mbm", "property": "electric field gradients and quadrupole couplings", "method": {"name": "r²SCAN", "program": "our DFT code", "known_error": "In our tests on 74 crystals, none a known magnet or with a U, 83 quadrupole couplings lay typically 10% from the measured ones, but small ones can be far off, and in four salts with nearly degenerate d orbitals Fe's Mössbauer splittings were mostly 1.6 to 3 times too large."}, "notes": ["The gradients are for atoms at rest. Vzz is the tensor's principal value of largest size. A coupling is the size of eQVzz/h, for the isotope's tabulated quadrupole moment Q (Stone, IAEA, INDC(NDS)-0833, 2021).", "The gradient at Ni is less sure than the known error says. In our repeats of gradients over 0.3 × 10²¹ V/m² that passed our other checks, our DFT code's and VASP's sizes differed by over a quarter at 17 of 48 sites of Ni and 12 of 44 of Ir, against 4% of all others.", "The gradients are those of the magnetic state, whose order, uneven filling of the orbitals or slight distortion can give a site a gradient or an asymmetry that the structure's symmetry forbids. Where it makes a site's atoms differ, the largest is given. An NQR line leaves out the hyperfine field of that order, which would split it.", "The remaining notes are on the crystal's structure and ground state.", "r²SCAN can give a metal moments that are too large, or that the real one lacks, and can choose the wrong order."], "caution": "Some of these results are doubtful; see the notes after them.", "structure": {"cell": {"a": 7.094, "c": 2.87}, "sites": [["Ti", "4g", 0.167, 0.667, 0], ["Nb", "2b", 0, 0, 0.5], ["Ni", "4h", 0.3742, 0.8742, 0.5]], "relaxed_in": "r²SCAN", "starting_structure": "a calculated one from the Alexandria database"}, "values": {"sites": {"Ti": {"Vzz_1e21_V_per_m2": -0.28, "asymmetry": 0.8, "isotope": "49Ti", "quadrupole_coupling_size_MHz": 1.7, "highest_NQR_line_MHz": 0.338}, "Nb": {"Vzz_1e21_V_per_m2": 9.94, "asymmetry": 0.0, "Vzz_axis": "along c (towards a neighbouring Nb)", "isotope": "93Nb", "quadrupole_coupling_size_MHz": 76.9, "highest_NQR_line_MHz": 12.8}, "Ni": {"Vzz_1e21_V_per_m2": 3.63, "asymmetry": 0.32, "isotope": "61Ni", "quadrupole_coupling_size_MHz": 14.2, "highest_NQR_line_MHz": 7.24}}}, "ground_state": {"method": "r²SCAN", "program": "our DFT code", "energy_above_hull_meV_per_atom": 95, "magnetic_order": "ferromagnetic"}, "notes_on_the_results": {"notes": ["By Löwdin's projections, Nb's d orbitals hold 4.48 electrons, and dxy + dx²−y² − (dxz + dyz)/2 − dz² is −0.14, with z along the axis of Vzz. These counts move charge from anions to cations, so they compare only between sites with like neighbours, and to about 0.03 electron. A positive imbalance makes Vzz more positive, but uneven p orbitals, which aren't counted, often outweigh it.", "At Ti and Ni, a coarser mesh of k-points may change the gradient by up to a quarter, or by 0.04 × 10²¹ V/m² where it is small.", "Where the asymmetry is near 1, Vzz's sign and axis say little."]}, "run_times": {"this_property": ["Our DFT code, r²SCAN single point with electric field gradients, 2 runs (10 atoms, spin-polarised): 41 s (1,274 k-points) and 91 s (2,560 k-points) on 16 vCPUs (AMD EPYC).", "Our DFT code, r²SCAN single point (10 atoms, 648 k-points, spin-polarised): 39 s on 16 vCPUs (AMD EPYC).", "Together these used 46 vCPU-minutes."]}}